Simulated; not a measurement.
{"film": "amorphous In–Ga–Zn oxide (In:Ga:Zn = 2:1:2)", "defect": "an oxygen vacancy", "method": "Plane-wave PAW DFT in VASP 6.6.1, with the potentials In_d, Ga_d_GW, Zn, O and H, at 450 eV, in a periodic amorphous cell of about 72 metal atoms, made self-consistent at the one k-point (¼, ¼, ¼). Each run begins with a rough one in PBEsol, which in a charged cell gives a BRMIX warning, as it starts from neutral atoms. Every run is a single point at a structure that r²SCAN relaxed in our DFT code, in a cell that a learned potential had quenched. A defect's structure is a minimum from a search about one site. It needn't be the lowest there, nor its charge the stable one. The cell has one defect for about 100 O, and a uniform background cancels any charge. Its O are matched to the perfect film's by the least movement, which also names any vacant site, and a distance from the defect is from the nearest of that site and its H. r²SCAN and LAK are meta-GGAs, and HSE06 is a screened hybrid. A quadrupole coupling, as NMR sees it, is C_Q = eQV_zz/h, where V_zz is the largest principal value in size of the electric field gradient at the nucleus, with the atoms at rest and no spin. η is that tensor's asymmetry, from 0 to 1, and near 1 the sign of C_Q means little. Q is 2.85783 for ²H, −25.58 for ¹⁷O, 772 for ¹¹⁵In, 107 for ⁷¹Ga and 122 for ⁶⁷Zn, in mb (Pyykkö, Mol. Phys. 116, 1328, 2018), the last good to 8%. The cores are frozen, so their polarisation is left out. The atoms described are any H, any hydroxyl's O, the nearest metal to any H on metal and, where electrons are trapped, the nearby metal or pair of metals whose spheres gain most s electrons in r²SCAN. Beside an H, those must also match the metals that hold the electrons in our DFT code. If that leaves no O or no metal, the most changed one is added, which is that within 4 Å whose 1s level the defect moves most, up or down. In, Ga and Zn count as bonded to O within 2.65, 2.35 and 2.5 Å, and to H within 2.45, 2.2 and 2.25, and H to O within 1.3.", "film's_making": "The film is modelled by 7 cubic, periodic and stoichiometric cells of 161 atoms, with no surface and no hydrogen of their own. A learned potential cooled each from a melt, at 10 K/ps from 1,900 to 700 K, at no pressure. 1 more of this film's cells was dropped for beginning to crystallise. r²SCAN relaxed the cells to zero pressure, though a cube keeps a shear stress of about 1 GPa, and aged them: it put a vacancy (neutral, and +2) or a proton at each O, or a hydride beside each metal atom, relaxed, undid that and relaxed again, and kept any form that was over 0.04 eV lower with no O–O or metal–metal bond. A wider search can still find lower ones. A sputtered or ALD film isn't made so, and its structure may differ.", "known_errors": "Against PySCF's r²SCAN with all electrons in 11 small molecules, the gradients at In, Ga and Zn were on average 10 to 12% too small with the usual potentials, and 2 to 4% with semicore ones, which free the next s and p shells. With either they were about 4% too small at O, and 3% too large at H. In four cells of amorphous InGaZnO₄, semicore potentials raised In's by 10%, Ga's by 9% and Zn's by 4%. No value here is corrected for that. In five defects' cells with the usual potentials, a cutoff of 600 eV or four k-points moved an element's in r²SCAN by under 1% on average. No larger cell was tried, and no second code has repeated a film.", "lab_check": "Against seven measured couplings of Zn, Ga and O in crystalline oxides and hydroxides, r²SCAN's median miss was 20%, which misses our bar of 15%, LAK's 20% and HSE06's 18%. r²SCAN's were 20 to 26% too small at three Ga, 43% at the one Zn, and up to 17% too large at three O. With semicore potentials, which we tried afterwards, its median miss was 18%. We found none at In or H, or in a film.", "series": "Quadrupole couplings: oxygen vacancies in amorphous In–Ga–Zn oxide (In:Ga:Zn = 2:1:2)", "cell": {"name": "cell 4, site 146", "atoms_with_no_defect": "In28 Ga14 Zn28 O91", "side_Å": 12.72, "film's_density_g/cm³": 6.03}, "charge": "+2", "metals_about_the_vacant_site_in_the_perfect_film": "In3", "atoms_within_4_Å_of_the_defect_or_described_below,_by_their_numbers_in_this_cell,_xyz_in_Å": "the vacant site: 0.00 0.00 0.00; In 3: -0.92 1.86 -0.62; O 157: 0.16 2.16 1.20; O 99: 0.96 -1.44 1.99; O 77: -1.69 0.49 -2.04; O 138: 0.74 2.04 -1.90; In 2: 0.41 0.57 2.81; In 23: -1.83 -1.71 -1.69; Zn 65: 2.47 -1.71 0.90; O 100: -2.81 1.55 0.43; O 78: 0.04 -2.62 -2.02; O 115: -3.11 -1.16 -0.12; O 114: -1.47 -0.19 3.10; O 122: 2.37 1.17 2.34; Ga 33: 1.81 1.01 -2.98; O 155: -1.40 -3.35 0.32; Ga 40: 2.01 2.72 1.40; Zn 43: -3.54 0.52 -1.01; O 116: 3.27 0.27 -2.17; In 4: -0.17 -3.47 1.97; O 113: 3.05 -2.49 -0.70; In 0: -3.20 0.58 2.33", "about_this_form": ["The perfect film here is a lower form of the cell, to which the search for this defect led."], "nuclei": [{"nucleus": "¹⁷O of atom 157", "is": "the most changed O within 4 Å", "neighbours_(and_how_many_O_each_metal_has)": "Ga at 1.95 Å (4 O), Zn at 2.09 Å (4 O), In at 2.13 Å (5 O), In at 2.28 Å (6 O)", "from_the_defect_Å": 2.47, "in_the_perfect_film": "Ga at 1.90 Å (4 O), Zn at 1.99 Å (4 O), In at 2.23 Å (6 O), In at 2.27 Å (5 O)", "moved_from_there_Å": 0.34, "in_the_perfect_film_in_r²SCAN": {"C_Q_MHz": 2.21, "η": 0.72}, "C_Q_MHz": {"r²SCAN": 2.46, "LAK": 2.29, "HSE06": 2.6}, "η": {"r²SCAN": 0.87, "LAK": 0.87, "HSE06": 0.88}}, {"nucleus": "¹¹⁵In of atom 3", "is": "the most changed metal within 4 Å", "neighbours": "O at 2.10, 2.12, 2.13, 2.14 and 2.18 Å; nearest metal Zn at 2.97 Å", "from_the_defect_Å": 2.17, "in_the_perfect_film": "O at 2.10, 2.12, 2.21, 2.21, 2.23 and 2.23 Å; nearest metal Zn at 2.97 Å", "moved_from_there_Å": 0.09, "in_the_perfect_film_in_r²SCAN": {"C_Q_MHz": 88, "η": 0.52}, "C_Q_MHz": {"r²SCAN": 223, "LAK": 218, "HSE06": 235}, "η": {"r²SCAN": 0.23, "LAK": 0.23, "HSE06": 0.23}}], "other_atoms_within_4_Å": {"columns": "the atom (and its neighbours), its distance from the defect in Å, C_Q in MHz in the perfect film in r²SCAN, the same here in r²SCAN, LAK and HSE06, and η here in r²SCAN", "rows": ["O 99 (In2Zn2) 2.64 3.03 3.03 2.85 3.13 0.60", "O 77 (In3Zn) 2.69 -3.35 3.00 2.73 3.28 0.68", "O 138 (In2Ga) 2.89 5.13 5.44 5.02 5.71 0.48", "In 2 (6 O, was 5 O) 2.89 -136 -351 -349 -373 0.75", "In 23 (6 O, was 5 O) 3.02 249 -309 -306 -329 0.57", "Zn 65 (4 O) 3.13 -40.2 -39.7 -39.7 -41.9 0.54", "O 100 (In3Zn) 3.23 -1.97 -2.03 -1.94 -2.16 0.26", "O 78 (InZn3) 3.31 -3.69 -4.34 -4.03 -4.62 0.23", "O 115 (In2Zn, was In3Zn) 3.32 -3.34 -4.17 -3.95 -4.42 0.84", "O 114 (In2Zn) 3.43 5.86 5.21 4.83 5.45 0.70", "O 122 (InGaZn) 3.52 4.42 4.00 3.68 4.22 0.37", "Ga 33 (4 O) 3.63 19.1 16.3 16.3 17.1 0.49", "O 155 (In3Zn) 3.64 -3.19 -4.07 -3.83 -4.25 0.68", "Ga 40 (4 O) 3.66 14.1 20.9 21.0 21.7 0.60", "Zn 43 (4 O) 3.72 -25.6 -30.8 -31.0 -32.8 0.71", "O 116 (InGaZn) 3.94 6.07 5.94 5.54 6.14 0.33", "In 4 (5 O) 3.99 -308 -333 -329 -355 0.43", "O 113 (GaZn2) 4.00 4.86 4.89 4.55 5.05 0.26", "In 0 (5 O, was 6 O) 4.00 -168 189 187 201 0.90"]}, "run_times": ["r²SCAN ground state, with core levels and field gradients, in VASP, 2 runs (160 to 161 atoms): 597 to 701 s each on 16 vCPUs (AMD EPYC).", "LAK ground state, with core levels and field gradients, in VASP (160 atoms): 728 s on 16 vCPUs (Intel Xeon).", "HSE06 ground state, with core levels and field gradients, in VASP (160 atoms): 3,820 s on 16 vCPUs (Intel Xeon)."]}